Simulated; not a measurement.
{"formula": "CoMnO3", "space_group": "R-3", "property": "orbital make-up of the electronic states", "method": {"name": "r²SCAN+U (U = 2.3 eV on Co and 1.7 eV on Mn), with Löwdin's projections of the states", "program": "our DFT code", "known_error": "In our tests on eleven compounds of Cr to Ni, VASP's U, which acts on other orbitals than our DFT code's, gave the d states 1 to 9 points more of the valence edge, in one made the lowest empty state another band's, and moved the d states' centre up by up to 0.4 eV and the anion's p down by up to 0.6 in the five where those were compared, while another choice of orbitals often changes a share by 10 to 60% of itself."}, "notes": ["Our DFT code projects the states on free atoms' orbitals, made orthogonal by Löwdin's method, and our own script averages over energy, so counts and shares are approximate.", "A shell's centre is the mean energy of the middle 80% of its filled states, over all its element's atoms, and its marks are the means around their 10% and 90% points. Its count includes its share of the bonds, so a formally empty shell has one too.", "What a shell has below the lowest energy that is counted, as in the 2s bands of N, O and F, is left out, so its count can be short.", "Energies are from the valence-band top, and states are counted down to −12 eV. A shell may have gaps between its marks, so its centre is a mean and needn't be a level. Weight in a distant band can pull a mark far out, and the centre too.", "The U lowers the filled states of the shell that it acts on and raises the empty ones, so these figures depend on its size.", "The shares of the highest filled and the lowest empty state are means over any states that are degenerate with them. Those within 0.3 eV can differ, since a flatter band nearby can outweigh that state.", "The rest of the states lies in shells that aren't named, such as most elements' outer s, or in no orbital, as between the atoms. Most metals' empty p shells aren't projected on, so their neighbours' counts and shares take in part of that weight.", "The remaining notes are on the crystal's structure and ground state.", "In our tests on oxides, the gap in r²SCAN with a U missed measured ones by 0.5 eV on average, and was about as often too wide as too narrow.", "r²SCAN+U can choose the wrong magnetic order, or give one to a crystal that really has none."], "caution": "The crystal's structure or ground state is in some doubt; see the notes after the results.", "values": {"filled_shells": {"Co 3d": {"electrons_per_atom": 7.2, "centre_eV": -2.77, "lower_mark_eV": -5.7, "upper_mark_eV": -0.5}, "Mn 3d": {"electrons_per_atom": 4.8, "centre_eV": -4.37, "lower_mark_eV": -6.6, "upper_mark_eV": -1.7}, "O 2p": {"electrons_per_atom": 5.0, "centre_eV": -3.71, "lower_mark_eV": -6.3, "upper_mark_eV": -1.1}}, "shares_within_0.3_eV_of_the_valence_band_top_percent": {"Co 3d": 68, "O 2p": 27, "Mn 3d": 4, "the rest": 1}, "shares_within_0.3_eV_of_the_conduction_band_bottom_percent": {"Mn 3d": 52, "O 2p": 26, "Co 3d": 13, "the rest": 10}, "shares_of_the_highest_filled_state_percent": {"Co 3d": 64, "O 2p": 32, "Mn 3d": 3, "the rest": 1}, "shares_of_the_lowest_empty_state_percent": {"Mn 3d": 54, "O 2p": 22, "Co 3d": 13, "the rest": 11}}, "structure": {"cell": {"a": 4.942, "c": 13.745}, "sites": [["Co", "6c", 0, 0, 0.139], ["Mn", "6c", 0, 0, 0.3421], ["O", "18f", 0.0167, 0.3729, 0.9229]], "relaxed_in": "r²SCAN+U (U = 2.3 eV on Co and 1.7 eV on Mn)", "starting_structure": "a calculated one from the Materials Project"}, "ground_state": {"method": "r²SCAN+U", "program": "our DFT code", "energy_above_hull_meV_per_atom": 0, "magnetic_order": "ferrimagnetic"}, "notes_on_the_results": {"notes": ["The remaining notes are on the crystal's structure and ground state.", "The electrons with a U may settle in several states, and this is the lowest that a search found in this cell."]}, "run_times": {"this_property": ["Our DFT code, r²SCAN+U single point with density of states (10 atoms, 6×6×6 k-mesh, 14×14×14 k-mesh for the density of states, spin-polarised): 17 s on 16 vCPUs (AMD EPYC)."]}}